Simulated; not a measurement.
{"formula": "La5Nb2O12", "space_group": "C2/m", "property": "barrier to an ion's migration", "of": {"ion": "La", "charge": 3, "mechanism": "vacancy", "path": "the easiest"}, "method": {"name": "r²SCAN in a supercell, on paths from nudged elastic bands in the learned potential PET-OMat", "program": "The DFT code, with UPET 0.3.1 and ASE 3.30 for the paths", "known_error": ""}, "notes": ["The barrier is the least energy, above the lowest form of one isolated vacancy, at which the hops that were found join into an endless path. The energy to make the vacancy, its binding to other defects, and zero-point motion are left out.", "The supercell has 76 atoms and repeats every 10.0 Å, with the crystal's lattice held. The vacancy is made by removing La³⁺, against a uniform background charge, so no polaron goes with it. A real vacancy may take a lower charge than that.", "The potential's own figures and the size corrections come from structures that the learned potential PET-OMat relaxed and DFT didn't. The potential was trained on PBE, and has no notion of charge.", "Each energy has its own size correction, for the strain between the defect and its periodic copies, which the potential finds in a cell of 304 atoms. By a sum over point charges, the charge's interaction with its copies makes the barrier too high by about 2.2 eV divided by the static permittivity, which wasn't calculated.", "PET-OMat takes no spins as input, and learned mostly from parallel ones.", "An element's sites are numbered in the order in which the structure lists them.", "The search follows a limited number of forms and hops, and can miss a lower path.", "Fixed settings of the search for hops, unless a run says otherwise: BFGS relaxes the defect's forms to 0.015 eV/Å or for 150 steps, whichever comes first. Each hop is first relaxed halfway along, in up to 5 of the roomiest ways past the atoms in between. Only hops that may bear on a barrier, and a few more, get a band, by one of those ways. Another way gets one only if its middle lies below that band's top, so a lower way can be missed. A band starts with 5 to 9 images between its ends, and has springs of 1 eV/Å² and the improved tangent. FIRE moves it to 0.3 eV/Å or for 25 steps, and then, with its top image climbing and looser limits for the others, to 0.04 eV/Å or for 80 steps. A band that passes a resting place is split there. A top image that hasn't settled is then moved on its own, by BFGS. A hop is given up if its ends relax to other places, if over 0.12 eV/Å is left on its top image, or if an atom jumps over 2.2 Å between images. In a larger cell BFGS relaxes each form and saddle to 0.01 eV/Å or for 110 steps, with a saddle kept from moving along its unstable mode, or along its band if none is found. It counts as lost there if its fastest atom's distance to one of its 4 nearest neighbours changes by over 0.3 Å. Any band still running 120 minutes into the search is stopped, and so is any relaxation at 180 minutes.", "Fixed settings of the denser bands in PET-OMat: up to 12 hops that still have no saddle, and may decide the easiest path or the barrier that was asked for, get such bands from two starts, and keep the lower. Those have 7 to 35 images between their ends, whatever number the run has set, and springs of 5 eV/Å². FIRE moves them whole for up to 250 steps, and only then do their top images climb, by BFGS. They are given up 220 minutes into the search, and in this potential the search's other two limits on time are 180 minutes longer than usual.", "Fixed settings of DFT's correction of a hop: it takes up to 10 quasi-Newton steps, which start from the potential's force constants and move no atom over 0.2 Å. They end once the next is predicted to change the energy by under 0.02 eV, or 0.06 after the last that is allowed, and that change is added. A saddle whose first forces reach 0.15 eV/Å (rms) is also tested by a step off it, if any step is left.", "The remaining notes are on the crystal's structure and ground state.", "r²SCAN can choose the wrong magnetic order, or give one to a crystal that really has none."], "caution": "Some of these results are doubtful; see the notes after them.", "structure": {"cell": {"a": 12.962, "b": 6.118, "c": 7.857, "beta": 107.49}, "sites": [["La", "2a", 0, 0, 0], ["La", "4i", 0.3078, 0, 0.1408], ["La", "4i", 0.3085, 0, 0.6691], ["Nb", "4h", 0, 0.2334, 0.5], ["O", "4i", 0.0016, 0, 0.6853], ["O", "4i", 0.4989, 0, 0.6723], ["O", "8j", 0.1561, 0.2496, 0.0789], ["O", "8j", 0.1577, 0.261, 0.5776]], "relaxed_in": "r²SCAN", "starting_structure": "a calculated one from the Alexandria database"}, "values": {"barrier_eV": 2.54, "path_crosses_the_crystal": "along c", "hops_calculated_in_DFT": [{"between": "La3 and La2", "length_Å": 4.15, "direction": "along c", "saddle_above_the_lowest_form_eV": 2.54}, {"between": "La3 and La1", "length_Å": 4.29, "saddle_above_the_lowest_form_eV": 3.0}, {"between": "La3 and La3", "length_Å": 4.04, "saddle_above_the_lowest_form_eV": 3.04}], "neighbours_of_the_moving_ion": {"at_the_limiting_saddle": "4 O at 2.27 to 2.37 Å", "nearest_other_atom_there": "O at 2.80 Å", "nearest_O_there_had_they_not_moved": "2.01 to 2.29 Å", "nearest_O_when_it_is_on_its_lattice_site": "7 at 2.42 to 2.58 Å"}, "size_correction_in_the_barrier_eV": -0.11, "by_the_learned_potential_alone": {"barrier_eV": 2.56, "energies_along_the_limiting_hop_without_size_correction_eV": [0.01, 0.31, 1.67, 2.59, 2.23, 2.21, 2.36, 2.67, 2.05, 0.83, 0.3], "limiting_hop_bows_by_Å": 1.1}}, "ground_state": {"method": "r²SCAN", "program": "dft", "energy_above_hull_meV_per_atom": 13, "magnetic_order": "antiferromagnetic"}, "notes_on_the_results": {"notes": ["In PET-OMat the perfect supercell is slightly unstable: relaxed from small random shifts, its atoms end up to 0.11 Å from their sites, and its energy falls by 4.9 meV per atom, or 0.37 eV in all. The hops are those of the distorted supercell, with one of each kind standing for the rest.", "As the potential relaxes it, without DFT, the vacancy is lowest at La3. It is 0.31 eV higher at La2 and 0.52 eV higher at La1.", "The path also needs 1 other kind of hop, with a lower saddle, which this calculation left to the potential.", "In the potential, and before any correction for the cell's size, the limiting hop has a resting place on the way, 0.47 eV below the saddle.", "The supercell's net moment is 0.0 μB with the vacancy at rest, and 0.0 at the saddle. Each was started from one pattern of spins, and other states of the spins or orbitals, which weren't searched, could shift the barrier.", "On the potential's vacancy and saddle, r²SCAN found forces of 0.66 eV/Å (rms). Relaxing them in r²SCAN moved atoms by up to 0.21 Å. That took 7 steps for the vacancy and 6 steps for the saddle.", "Of 11 candidate hops, the potential has a finished band for 9. With no correction for the cell's size, it has the limiting hop's top at 2.67 eV. The lowest hops that this calculation left to the potential are one from La3 to La2, of 3.71 Å along c, with its top at 1.68 eV; one from La2 to La1, of 3.81 Å along [201], at 2.55 eV; one from La3 to La2, of 3.90 Å, at 2.56 eV. Those with no finished band include one from La3 to La1, of 5.57 Å in the ac plane, whose roughly relaxed middle lies at 3.73 eV.", "The limiting hop has another hump, at 2.59 eV in the potential, which DFT didn't calculate, so the barrier may be higher.", "Joining hops into one network in all three directions takes 3.00 eV, by a calculation that rests partly on structures which only the potential relaxed.", "In the supercell the potential has 2.67 eV for the saddle that limits its own easiest path, and on the same structures, with no atom moved, a second potential, MACE-MPA-0, has 2.72 eV.", "The remaining notes are on the crystal's structure and ground state.", "Where a spin is spread over several atoms, as here, the gap in r²SCAN was typically about half of HSE06's in our tests."]}, "run_times": {"this_property": ["The learned potential PET-OMat, relaxations and nudged elastic bands for a vacancy's hops, then single points of the smaller cell in MACE-MPA-0 (75 atoms, at least 9 paths, minima and saddles relaxed again with 303 atoms): 29 min on 16 vCPUs (AMD EPYC).", "The learned potential PET-OMat, finite-difference Hessian to precondition DFT's steps, 4 runs (75 atoms): 43 to 58 s each on 4 vCPUs (AMD EPYC), summing to 3.5 min.", "r²SCAN single point, 33 runs (75 atoms, 1 k-point, spin-polarised, charged cell): 14 to 24 s each on 16 vCPUs (AMD EPYC), summing to 9.8 min.", "Together these used 11 vCPU-hours."]}}